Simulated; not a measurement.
{"formula": "Cs3RbW2S8", "space_group": "P-3m1", "property": "relaxed structure and formation energy", "method": {"name": "r²SCAN+rVV10", "program": "dft"}, "notes": ["The values with spin–orbit coupling rest on a further run, with no atom moved. All the others leave it out.", "The hull is built from a list of measured and predicted phases of these elements, in the same method. Most of those were relaxed by a learned potential and then loosely by DFT, which in a few left the potential's cell as it was.", "In our tests the cohesive energies of 22 transition metals missed by 0.4 eV per atom on average, and a compound carries its elements' errors in proportion.", "A label such as Cs1 counts that element's sites, in the structure's order.", "The formation energy is relative to bcc Cs, bcc Rb, bcc W and orthorhombic S₈.", "Our list of phases has no other structure of this formula, so none was compared.", "The gap in r²SCAN+rVV10 is typically 20 to 30% too narrow, by our tests."], "values": {"formation_energy_eV_per_atom": -1.143, "energy_above_hull_meV_per_atom": 64, "cohesive_energy_eV_per_atom": 4.33, "band_gap_eV": 2.44, "gap_is_direct": true, "least_direct_gap_eV": 2.44, "density_g_per_cm3": 3.83, "volume_Å3_per_atom": 34.36, "magnetic_order": "none", "formation_energy_with_spin_orbit_eV_per_atom": -1.135, "band_gap_with_spin_orbit_eV": 2.41, "least_direct_gap_with_spin_orbit_eV": 2.43, "dimensions_of_bonding": 3, "is_polar": false, "nearest_neighbours_Å": {"W–S": 2.16, "Rb–S": 3.13, "Cs–S": 3.46}, "neighbours": {"Cs1": "12 S (6 at 3.61 and 6 at 4.29 Å)", "Cs2": "10 S (1 at 3.46, 6 at 3.78 and 3 at 4.22 Å)", "Rb": "6 S at 3.13 Å [RbS₆ octahedron, angles 76 to 104°]", "W": "4 S (1 at 2.16 and 3 at 2.20 Å) [WS₄ tetrahedron]", "S1": "1 W at 2.16 Å and 4 Cs (1 at 3.46 and 3 at 4.29 Å)", "S2": "1 W at 2.20 Å, 1 Rb at 3.13 Å and 4 Cs (1 at 3.61, 2 at 3.78 and 1 at 4.22 Å)"}, "lowest_mixture_of_other_formulas": [{"formula": "Cs2WS4", "space_group": "Pnma", "share_of_atoms": 0.75, "formation_energy_eV_per_atom": -1.219, "structure_is_from": "the Materials Project"}, {"formula": "Rb2WS4", "space_group": "Pnma", "share_of_atoms": 0.25, "formation_energy_eV_per_atom": -1.167, "structure_is_from": "the Materials Project"}], "energy_above_that_mixture_meV_per_atom": 64}, "structure": {"cell": {"a": 7.425, "c": 10.076}, "sites": [["Cs", "1a", 0, 0, 0], ["Cs", "2d", "1/3", "2/3", 0.352], ["Rb", "1b", 0, 0, 0.5], ["W", "2d", "1/3", "2/3", 0.7938], ["S", "2d", "1/3", "2/3", 1.0086], ["S", "6i", 0.1732, 0.8268, 0.7179]], "relaxed_in": "r²SCAN+rVV10", "before_relaxation": {"source": "a calculated one from the Alexandria database", "space_group": "P-3m1", "cell": {"a": 7.586, "c": 10.748}, "sites": [["Cs", "1a", 0, 0, 0], ["Cs", "2d", "1/3", "2/3", 0.3132], ["Rb", "1b", 0, 0, 0.5], ["W", "2d", "1/3", "2/3", 0.7843], ["S", "2d", "1/3", "2/3", 0.9874], ["S", "6i", 0.1744, 0.8256, 0.7157]]}}, "notes_on_the_results": {"notes": ["DFT reaches this structure both by itself and after a learned potential has taken the relaxation's first steps. No distortion of lower symmetry was looked for, except any that an order of spins or orbitals brings, so the crystal may be unstable against one.", "No moments survive from a start with parallel spins.", "The band gap is direct, at M. The valence bands are as high at a point near k = (0.22, 0, 0.17), to within 0.01 eV. Here k is in the reciprocal axes of the conventional cell."], "on_the_method": {"known_error": "On compounds with a large volume per atom in our tests, it missed measured formation enthalpies by 0.06 eV per atom and volumes by 1.7% on average. Its competing phases and elements may have used any of our builds. Put on one zero, their energies agreed within 0.13 meV per atom in nine of ten, but about one magnetic run in fifty ended in another state."}}, "run_times": {"relaxation_and_ground_state": ["The learned potential PET-MAD, first guess at the structure, which DFT may not use (14 atoms): 18 s on 4 vCPUs (AMD EPYC).", "r²SCAN+rVV10 single point, 4 runs (14 atoms): from 13 s (18 k-points) to 24 s (18 k-points, spin-polarised) on 4 vCPUs (Intel Xeon), summing to 79 s.", "r²SCAN+rVV10 relaxation, 3 runs (14 atoms, 18 k-points): from 10 s (2 steps) to 26 s (7 steps) on 4 vCPUs (Intel Xeon), summing to 56 s.", "r²SCAN+rVV10 single point with band energies, 2 runs (14 atoms, 18 k-points): 4 s (bands at 23 k-points) and 13 s (bands at 26 k-points) on 16 vCPUs.", "r²SCAN+rVV10+SOC single point with band energies (14 atoms, 18 k-points, bands at 8 k-points): 16 s on 16 vCPUs (Intel Xeon).", "Together these used 19 vCPU-minutes."]}}